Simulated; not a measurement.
{"material": "amorphous In₅₅Ge₂₁Sn₁₄W₁₀ oxide", "nominal_atomic_percent": {"Ge": 7.43, "In": 19.47, "O": 64.6, "Sn": 4.96, "W": 3.54}, "how_its_cells_were_made": "The learned potential PET-MAD-S 1.6 cooled 6 melts of about 101 atoms (starting temperature 3000 to 3800 K) at 67 to 83 K/ps, with its pressure corrected to DFT's, to 45% of their starting temperature, and then to 300 K in a few ps. VASP, in r²SCAN+rVV10 without spin, then relaxed each glass's atoms and volume at 0 K. Springs kept the hot anions from pairing. So fast a quench leaves more disorder than a real glass has, and the composition may really crystallise or unmix.", "cell": "Number 4 of 6. One cell's values scatter about the glass's.", "atoms_in_the_cell": {"Ge": 8, "In": 18, "O": 62, "Sn": 5, "W": 3}, "structure": {"method": "A learned potential's quench, last relaxed in r²SCAN+rVV10 by our DFT code.", "cubic_cell_side_angstrom": 10.849, "positions_angstrom": {"Ge": [[5.85, 3.7, 6.98], [7.48, 6.16, 8.49], [9.05, 3.62, 8.47], [9.51, 6.21, 1.66], [10.46, 3.6, 2.58], [1.14, 7.0, 5.97], [1.48, 3.93, 9.53], [2.15, 6.27, 0.52]], "In": [[9.8, 4.75, 5.66], [0.5, 0.73, 3.48], [7.39, 6.84, 3.55], [3.2, 0.45, 5.9], [8.29, 1.85, 4.66], [2.63, 0.87, 9.28], [6.26, 1.9, 9.56], [8.89, 9.85, 2.1], [5.52, 7.14, 0.17], [3.83, 3.34, 0.98], [8.83, 8.03, 6.24], [4.71, 10.66, 1.48], [5.03, 7.04, 6.46], [7.23, 3.53, 1.69], [10.03, 1.64, 10.69], [2.72, 4.17, 6.33], [1.27, 9.55, 0.32], [2.83, 7.7, 8.68]], "O": [[9.38, 3.1, 6.83], [1.29, 6.86, 9.72], [6.86, 10.71, 8.83], [1.12, 9.72, 7.04], [8.91, 6.4, 4.96], [3.34, 5.06, 4.52], [1.46, 1.43, 7.5], [1.4, 4.68, 0.27], [1.07, 0.75, 10.74], [6.85, 2.05, 3.1], [9.69, 6.05, 10.84], [4.9, 8.02, 8.36], [2.82, 2.86, 9.98], [10.69, 3.28, 9.36], [3.38, 7.49, 3.5], [5.66, 6.27, 4.6], [5.18, 4.17, 2.83], [5.62, 9.18, 0.1], [4.88, 0.47, 4.53], [0.95, 5.26, 5.63], [3.43, 2.48, 5.34], [8.84, 7.78, 2.17], [5.2, 8.97, 5.55], [5.69, 6.79, 2.18], [9.53, 3.42, 4.09], [9.94, 0.68, 8.69], [6.67, 5.88, 9.97], [4.06, 1.71, 2.26], [4.62, 0.7, 10.33], [8.26, 2.59, 9.65], [1.35, 7.54, 1.45], [8.36, 7.85, 8.95], [5.19, 2.42, 7.91], [4.64, 4.99, 6.96], [7.3, 0.28, 5.62], [2.76, 7.21, 6.64], [8.07, 5.32, 2.24], [9.26, 0.64, 3.21], [0.7, 7.94, 4.59], [3.61, 6.65, 10.41], [9.23, 5.46, 8.39], [2.82, 9.53, 9.68], [0.27, 9.8, 2.28], [3.91, 0.0, 7.73], [7.72, 8.75, 4.54], [9.36, 3.02, 1.32], [10.44, 9.02, 9.93], [7.09, 6.92, 6.96], [8.68, 10.8, 0.24], [10.7, 7.28, 7.18], [1.0, 2.57, 2.69], [2.93, 9.69, 1.74], [9.27, 9.79, 7.2], [10.44, 0.88, 5.51], [10.77, 5.33, 2.54], [2.06, 10.49, 4.36], [3.29, 5.35, 1.72], [6.4, 3.14, 5.41], [7.23, 4.36, 7.87], [5.81, 3.23, 0.25], [6.37, 10.02, 2.76], [1.91, 4.76, 8.1]], "Sn": [[5.02, 2.46, 3.94], [1.86, 8.77, 3.18], [5.02, 9.87, 9.13], [8.7, 9.92, 9.21], [10.26, 7.12, 9.27]], "W": [[0.04, 0.24, 7.13], [6.29, 10.04, 4.62], [4.28, 5.93, 3.31]]}}, "density": {"method": "The volume that VASP's r²SCAN+rVV10 gave after the learned potential's quench.", "known_error": "It was 4% from the measured density (root mean square) in 45 oxide glasses and dense films.", "g_per_cm3": 6.22}, "thermal_conductivity": {"method": "Calculated by the harmonic theory of Allen and Feldman, in r²SCAN+rVV10 without spin, by our plane-wave PAW DFT code. That relaxed the cell's atoms again at its volume, to 0.003 eV/Å, and found its force constants by perturbation theory, at 500 eV and Γ. They were interpolated to 4×4×4 wavevectors, with the long-ranged forces of the Born charges. A mode's diffusivity sums its couplings to the others by the heat flux, and we gave that sum's delta function a Gaussian's standard deviation of 1.1 meV, which is four spacings of the lower half of the modes. The modes have Bose–Einstein statistics, and the structure is frozen at every temperature. Anharmonicity, the long free paths of sound waves, any electrons' heat and a film's interfaces are left out.", "known_error": "It usually reads low, and it failed its check on films. For about 55 bulk oxide glasses at room temperature, it gave a median 0.8 of the measured value, and 0.65 to 1.1 for eight in ten. About a quarter of those were measured as diffusivities, which we multiplied by our own heat capacities. For 19 oxide and nitride films the median was 0.8 too, but that range was 0.5 to 1.6, and it predicted the changes between one laboratory's films no better than assuming none. In–Zn and In–Ga–Zn oxides read 0.45 to 0.75, and no oxide of Hf or Zr could be checked. Other temperatures are nearly unchecked, and the cold values can be much lower still, as Si₃N₄'s was at 100 K.", "at_300_k_w_per_m_k": 0.652, "along_x_y_and_z_at_300_k_w_per_m_k": [0.606, 0.673, 0.677], "by_temperature_w_per_m_k": {"100 K": 0.379, "150 K": 0.489, "200 K": 0.563, "250 K": 0.615, "300 K": 0.652, "400 K": 0.699, "500 K": 0.725, "600 K": 0.741}}, "dielectric_response": {"method": "Perturbation theory in r²SCAN+rVV10 by our DFT code, on a shifted 2×2×2 mesh, with the ions' part from the harmonic modes at Γ. One soft mode can dominate that part in a cell.", "known_error": "These weren't themselves checked against measurements. In 356 oxide cells both constants were a median 2% above those of a method in VASP, whose static constant erred by about 25% against measured oxides. That one was 1.6 to 1.8 times too high for five of nine films with much La or Zr, and only 0.4 to 0.6 of the four highest measured constants, those of Nb₂O₅, SrTa₂O₆, LaLuO₃ and a bismuth borate.", "electronic_dielectric_constant": 3.99, "static_dielectric_constant": 14.4, "mean_born_charges_e": {"Ge": 3.57, "In": 3.36, "O": -2.05, "Sn": 4.13, "W": 5.78}}, "run_times": ["r²SCAN+rVV10 relaxation, perturbation theory with a field and Allen–Feldman sums in our DFT code (96 atoms): 581 s on 16 vCPUs (AMD EPYC)."]}